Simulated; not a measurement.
{"formula": "GeTe", "space_group": "R3m", "property": "doping limits", "method": {"name": "r²SCAN+rVV10 supercells of the charged native defects, at one k-point, corrected for their size, and set against HSE06's band edges, with the energies of some that come near setting a limit from a larger supercell of 100 atoms", "program": "VASP 6.6.1, with our DFT code for the band edges and the permittivity, and pydefect 0.10.1 for the correction", "known_error": "Where two crystals' limits differed by 0.75 eV or more, the one with the lower value had reached the higher measured carrier density in 26 of 26 p-type pairs, mostly against three oxides, and 36 of 47 n-type ones, and in wide gaps the limits can be too hopeful by 0.7 eV or more."}, "notes": ["The limits are from vacancies of Ge and Te; interstitial Ge and Te; the antisites Te on Ge and Ge on Te. Net charges are in brackets, with any spin. With its electrons paired, each is taken at its usual charges. Unpaired electrons are tried where one of those states has a level for them. A listed state needn't be the defect's stable one anywhere in the gap, and at a high charge may include carriers that the host traps beside it. The supercell has 50 atoms, and its images lie 10.8 Å apart. There, at one mean-value k-point, away from Γ, VASP relaxed 17 defect structures with PBEsol, and then, with r²SCAN+rVV10, each defect's best at each charge that it held. A relaxation stops, often at its first step in the second functional, once it is predicted to gain under 4 meV more in the first or 8 meV in the second, and that gain is counted. One that runs out of steps may have up to 50 meV left. The size correction (after Kumagai and Oba) uses a static permittivity of 39 to 104 by axis.", "A limit is the Fermi level at which the first of these native defects costs nothing, and says nothing of whether a dopant dissolves or is shallow.", "The remaining notes are on the crystal's structure and ground state.", "A real form can lie above another if it is made at high pressure or temperature. DFT can also misrank two forms, as r²SCAN puts rutile above anatase, and hcp Co above bcc.", "Without spin–orbit coupling, a narrow gap in r²SCAN+rVV10 of a compound of Sb, Te, Hg or Tl can be too wide as well as too narrow."], "caution": "The crystal's structure or ground state is in some doubt; see the notes after the results.", "values": {"host_band_gap_eV": 0.73, "p_type_limit_above_valence_band_eV": -0.44, "n_type_limit_below_conduction_band_eV": 0.66, "growth_for_these_limits": "the best for each doping"}, "structure": {"cell": {"a": 4.172, "c": 10.81}, "sites": [["Ge", "3a", 0, 0, 0], ["Te", "3a", 0, 0, 0.4677]], "relaxed_in": "r²SCAN+rVV10", "starting_structure": "a calculated one from the Materials Project"}, "ground_state": {"method": "r²SCAN+rVV10", "program": "our DFT code", "energy_above_hull_meV_per_atom": 24, "magnetic_order": "none"}, "notes_on_the_results": {"notes": ["Aligned by the mean electrostatic potential, HSE06's valence-band top lies 0.09 eV below r²SCAN+rVV10's, and its conduction-band bottom 0.12 eV above r²SCAN+rVV10's, whose gap is 0.52 eV with the supercell's settings. These values leave out spin–orbit coupling, which narrows the ground state's gap by 0.08 eV. The chemical potentials are bounded by the crystal's competing phases, calculated in our DFT code with r²SCAN+rVV10 at 0 K. Any lower form of its own formula is ignored.", "With r²SCAN+rVV10, VASP also relaxed the defects that come within 0.2 eV of setting a limit in a larger supercell, of 100 atoms whose images lie 14.0 Å apart, and corrected them likewise. That changed their energies by 0.00 eV for Te on Ge (2+), −0.02 eV for interstitial Ge (4+) and −0.09 eV for the Ge vacancy (2−). The results include those changes, while the structures and the other defects' energies are the first cell's. The first cell alone gave a p-type limit of −0.44 eV and an n-type limit of 0.62 eV. In our tests, doubling the cell once more moved such defects' pinning levels by 0.03 eV on average, either way, and by 0.16 at most.", "p-type limit: −0.44 eV, counted from the valence-band top into the gap, and so inside the band. Only with the Fermi level there would Te on Ge (2+) cost nothing. This is in the growth that favours p-type doping most, with chemical potentials, counted from the elements at 0 K, of 0.00 eV for Ge and −0.09 eV for Te, in equilibrium with elemental Ge.", "In that growth, with the Fermi level at the valence-band top, the formation energies, in the order in which the donors would pin it, are 0.88 eV for Te on Ge (2+), 2.24 eV for interstitial Ge (4+), 1.99 eV for the Te vacancy (2+), 1.00 eV for Te on Ge (+, spin 1/2), 2.00 eV for interstitial Ge (2+), 2.31 eV for interstitial Ge (+, spin 1/2) and 2.52 eV for the Te vacancy (+, spin 1/2). Where a defect costs more at a greater charge, by these energies it never takes that charge with the Fermi level in the gap. Te on Ge (2+) has 6 Te at 2.92 to 3.27 Å, where Ge had 6 Te at 2.81 to 3.23 Å.", "n-type limit: 0.66 eV, counted from the conduction-band bottom into the gap. With the Fermi level there, the Ge vacancy (2−) costs nothing. This is in the same growth.", "In that growth, with the Fermi level at the conduction-band bottom, the formation energies, in the order in which the acceptors would pin it, are −1.33 eV for the Ge vacancy (2−), −0.35 eV for the Te vacancy (3−, spin 1/2), −0.12 eV for Ge on Te (2−), 0.08 eV for the Te vacancy (2−), 2.87 eV for interstitial Te (2−) and 3.18 eV for interstitial Te (−, spin 1/2). Around the Ge vacancy (2−), its 6 nearest Te (at first 2.81 to 3.23 Å away) move by under 0.05 Å on average.", "Interstitial Ge (3+) is left out, since it doesn't hold that charge here, and takes electrons from the valence band or from distant atoms. Whether a defect holds a charge was tested only in PBEsol or r²SCAN, so a state that is left out might be held with the Fermi level between r²SCAN's band edge and HSE06's. The p-type limit lies beyond r²SCAN's own band edge, so such a state could pin the Fermi level sooner. A hole or an electron in a wide orbital that is made of a band's own states is taken to move with that band's edge from r²SCAN to HSE06. The formation energies above include that change, which is 0.12 eV for the Te vacancy (+, spin 1/2).", "The remaining notes are on the crystal's structure and ground state.", "The crystal lies 24 meV per atom above another structure of this formula, one from Alexandria in space group R-3m, whose strongest bonds, judged by their lengths, form layers."]}, "run_times": {"this_property": ["Our DFT code, r²SCAN single point, 2 runs (2 atoms): 4 s (9×9×9 k-mesh) and 7 s (196 k-points) on 4 vCPUs (Intel Xeon).", "Our DFT code, r²SCAN single point with band energies, 4 runs (2 atoms): from 4 s (432 k-points, bands at 45 k-points) to 12 s (432 k-points, bands at 249 k-points) on 4 vCPUs, summing to 24 s.", "Our DFT code, HSE06 single point with band energies (2 atoms, 7×7×7 k-mesh, bands at 8 k-points): 24 s on 16 vCPUs (AMD EPYC).", "Our DFT code, r²SCAN DFPT Γ-point phonons, permittivity and Born charges with their ground state (2 atoms, 9×9×9 k-mesh, 18×18×18 k-mesh for the density and further k-points of its own for the field's response): 2.0 min on 4 vCPUs (AMD EPYC).", "pydefect, finite-size charge corrections, 33 runs: 2 to 4 s each on 4 vCPUs, summing to 72 s.", "Its runs, timed or not, include those on the perfect crystal, and any on an element, but not those behind its hull of competing phases."]}}